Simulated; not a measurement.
{"formula": "AgGaTe2", "space_group": "I-42d", "property": "phonon spectrum", "method": {"name": "harmonic phonons by finite displacements in r²SCAN+rVV10", "program": "The DFT code for the forces and phonopy 4.13 for the interpolation, with our own scripts for the force constants and sums", "known_error": "In our tests of r²SCAN on insulators without moments, the highest optical frequency at Γ, without any longitudinal shift, was typically 1.3% from the measured one (91 crystals) and the entropy at 298 K 1.2% (62), with nine in ten within about 6 and 4%, but one soft polar mode was 30% too low."}, "notes": ["The force constants are from frozen waves at 4 distinct wavevectors, on a superlattice that is at least 12 Å across.", "The LO–TO splitting is from Born charges and ε∞ found by perturbation theory with r²SCAN.", "The optical frequencies at Γ are without the shift of the longitudinal modes.", "The sums over the modes are given whether or not the crystal survives to each temperature, and leave out anharmonicity and thermal expansion.", "An instability between the calculated wavevectors could be missed, as could a weak one to a uniform strain.", "The Debye temperature is that of a Debye spectrum with the same mean frequency, and can lie far from the usual one, which rests on the sound waves.", "The dispersion's lines are in the reciprocal axes of the conventional cell, and run from Γ up to the wave that doubles the primitive cell. A point with * is interpolated, which is least sure for the lowest branches, and can make a real mode imaginary. At ζ = 0 the longitudinal modes have their shift for that direction.", "Wavevectors q are in the reciprocal axes of the conventional cell.", "The values leave out spin–orbit coupling.", "The remaining notes are on the crystal's structure and ground state.", "r²SCAN+rVV10 puts Cu's and Ag's filled d levels too high, so such a compound's gap is typically 0.6 to 1.1 eV too narrow, and can close.", "With spin–orbit coupling a gap in r²SCAN+rVV10 is usually too narrow, so it needn't be nearer the real one than the gap without."], "caution": "The crystal's structure or ground state is in some doubt; see the notes after the results.", "values": {"has_imaginary_modes": false, "highest_frequency_cm-1": 217, "optical_frequencies_at_gamma_cm-1": [28, 28, 52, 57, 66, 66, 116, 116, 125, 130, 131, 135, 139, 139, 143, 198, 198, 198, 204, 205, 205], "highest_longitudinal_frequency_at_gamma_cm-1": 217, "frequencies_at_zone_boundary_cm-1": {"q = (0, 0, 1)": [26, 26, 40, 40, 43, 43, 50, 50, 87, 87, 119, 119, 134, 134, 137, 137, 142, 142, 197, 197, 208, 208, 216, 216], "q = (1/2, 1/2, 0)": [28, 28, 33, 33, 40, 40, 60, 60, 99, 99, 115, 115, 132, 132, 136, 136, 146, 146, 199, 199, 206, 206, 208, 208], "q = (1/2, 0, 1/2)": [30, 33, 38, 43, 50, 55, 62, 64, 88, 88, 109, 112, 124, 132, 139, 141, 143, 146, 196, 198, 200, 207, 208, 216]}, "dispersion_cm-1": {"(ζ, 0, 0)": {"ζ = 0": [0, 0, 0, 28, 28, 52, 57, 66, 66, 116, 117, 125, 130, 131, 135, 139, 141, 143, 198, 198, 200, 204, 205, 217], "ζ = 1/4*": [20, 24, 32, 34, 41, 52, 57, 65, 65, 108, 112, 125, 125, 135, 135, 141, 142, 142, 196, 199, 201, 202, 207, 217], "ζ = 1/2*": [32, 36, 36, 41, 53, 55, 57, 64, 81, 97, 105, 116, 122, 132, 140, 141, 143, 146, 195, 199, 200, 207, 207, 216], "ζ = 3/4*": [29, 34, 39, 42, 46, 48, 52, 58, 89, 93, 109, 117, 127, 132, 136, 141, 142, 146, 198, 199, 204, 205, 212, 216], "ζ = 1": [26, 26, 40, 40, 43, 43, 50, 50, 87, 87, 119, 119, 134, 134, 137, 137, 142, 142, 197, 197, 208, 208, 216, 216]}, "(ζ, ζ, 0)": {"ζ = 0": [0, 0, 0, 28, 28, 52, 57, 66, 66, 116, 117, 125, 130, 131, 135, 139, 141, 143, 198, 198, 200, 204, 205, 217], "ζ = 1/8*": [16, 16, 28, 32, 32, 52, 57, 65, 66, 111, 114, 127, 128, 132, 134, 141, 142, 143, 197, 199, 201, 203, 206, 216], "ζ = 1/4*": [25, 27, 33, 35, 49, 55, 60, 62, 64, 105, 110, 123, 127, 133, 136, 142, 142, 143, 197, 199, 202, 203, 208, 214], "ζ = 3/8*": [29, 32, 33, 34, 44, 46, 57, 62, 83, 105, 112, 118, 128, 133, 137, 140, 142, 146, 198, 199, 204, 205, 209, 210], "ζ = 1/2": [28, 28, 33, 33, 40, 40, 60, 60, 99, 99, 115, 115, 132, 132, 136, 136, 146, 146, 199, 199, 206, 206, 208, 208]}, "(0, 0, ζ)": {"ζ = 0": [0, 0, 0, 28, 28, 53, 57, 66, 66, 116, 116, 125, 130, 131, 139, 139, 139, 143, 198, 198, 204, 205, 205, 213], "ζ = 1/4*": [10, 10, 23, 28, 28, 52, 55, 64, 64, 117, 117, 125, 127, 131, 139, 139, 139, 144, 198, 198, 204, 207, 207, 213], "ζ = 1/2*": [20, 20, 31, 31, 40, 51, 54, 60, 60, 116, 118, 118, 129, 133, 138, 138, 139, 145, 197, 197, 206, 211, 211, 211], "ζ = 3/4*": [25, 25, 35, 35, 42, 46, 54, 54, 69, 103, 119, 119, 131, 135, 138, 138, 139, 144, 197, 197, 207, 210, 214, 214], "ζ = 1": [26, 26, 40, 40, 43, 43, 50, 50, 87, 87, 119, 119, 134, 134, 137, 137, 142, 142, 197, 197, 208, 208, 216, 216]}}, "density_of_states": {"bin_width_cm-1": 20, "percent_of_modes": [1, 15, 14, 5, 4, 11, 16, 9, 0, 8, 17]}, "mean_frequency_cm-1": 117, "mean_frequency_by_element_cm-1": {"Ag": 81, "Ga": 161, "Te": 113}, "debye_temperature_of_the_mean_frequency_K": 224, "widest_gap_cm-1": 46, "branch_groups": [{"branches": 18, "range_cm-1": [0, 149], "kinetic_energy_percent": {"Te": 56, "Ag": 33, "Ga": 11}}, {"branches": 6, "range_cm-1": [195, 217], "kinetic_energy_percent": {"Ga": 67, "Te": 33}}], "zero_point_energy_meV_per_atom": 21.7, "vibrational_free_energy_meV_per_atom": {"50 K": 20, "100 K": 12, "200 K": -17, "298 K": -58, "600 K": -227, "1000 K": -510}, "vibrational_entropy_J_per_K_mol_atoms": {"50 K": 9.2, "100 K": 20.1, "200 K": 35.0, "298 K": 44.5, "600 K": 61.6, "1000 K": 74.3}, "isochoric_heat_capacity_J_per_K_mol_atoms": {"50 K": 12.0, "100 K": 19.2, "200 K": 23.2, "298 K": 24.1, "600 K": 24.7, "1000 K": 24.9}, "isochoric_specific_heat_at_298_K_J_per_g_K": 0.223, "mean_on_site_force_constant_N_per_m": {"Ag": 54, "Ga": 124, "Te": 120}, "rms_displacement_along_one_axis_at_298_K_Å": {"Ag": 0.171, "Ga": 0.123, "Te": 0.125}, "rms_displacement_along_one_axis_at_0_K_Å": {"Ag": 0.053, "Ga": 0.047, "Te": 0.042}, "rms_displacement_by_axis_at_298_K_Å": {"Ag": {"c": 0.171, "perpendicular to c": 0.171}, "Ga": {"c": 0.12, "perpendicular to c": 0.124}, "Te": {"c": 0.131, "perpendicular to c": 0.122}}}, "measured": ["Measured: Debye temperature 212 K (chalcopyrite).", "Measured: standard entropy 186.8 J/(mol K) (298 K, EMF).", "Measured: standard entropy 186.8 J/(mol K), or 46.7 J/(K·mol of atoms) (298 K, EMF)."], "structure": {"cell": {"a": 6.327, "c": 12.049}, "sites": [["Ag", "4a", 0, 0, 0], ["Ga", "4b", 0, 0, 0.5], ["Te", "8d", 0.2685, 0.25, 0.125]], "relaxed_in": "r²SCAN+rVV10", "starting_structure": "a measured one from the Crystallography Open Database"}, "ground_state": {"method": "r²SCAN+rVV10", "program": "dft", "energy_above_hull_meV_per_atom": 0, "magnetic_order": "none"}, "notes_on_the_results": {"notes": ["The zone's boundary is listed only where a wave doubles the cell. The softest mode there has 57% of its kinetic energy on Ag and 43% on Te. Ag moves furthest.", "The remaining notes are on the crystal's structure and ground state.", "Learned potentials relaxed some other structures of this formula and put them higher, and DFT didn't calculate them, so one may still be lower."]}, "run_times": {"this_property": ["r²SCAN+rVV10 single point (8 atoms, 256 k-points): 25 s on 4 vCPUs (AMD EPYC).", "r²SCAN+rVV10 single point, 31 runs: from 15 s (8 atoms, 256 k-points) to 47 s (16 atoms, 128 k-points) on 16 vCPUs, summing to 18 min.", "r²SCAN DFPT permittivity and Born charges with their ground state (8 atoms, 147 k-points, further k-points of its own for the field's response): 41 s on 16 vCPUs (AMD EPYC).", "phonopy, phonon spectrum and thermal properties from given force constants (8 atoms): 2 s on 4 vCPUs (AMD EPYC).", "phonopy, phonon density of states from given force constants (8 atoms): 2 s on 4 vCPUs (AMD EPYC).", "phonopy, phonon dispersion from given force constants (8 atoms): 2 s on 4 vCPUs (AMD EPYC).", "Together these used 5.0 vCPU-hours."]}}